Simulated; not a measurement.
{"formula": "ZrTiO4", "space_group": "P2/c", "property": "point defect", "of": {"defect": "Nb on Zr's site"}, "method": {"name": "HSE06 supercell at one k-point, with the atoms held where r²SCAN left them after a search in PBEsol, and corrected for its size", "program": "VASP 6.6.1, with our DFT code for the band gap and the permittivities, and pydefect 0.10.1 for the correction"}, "notes": ["Charges from +1 to −1 were calculated, in a supercell of 96 atoms whose images lie 10.4 Å apart. There, at one mean-value k-point, away from Γ, VASP relaxed ten defect structures with PBEsol, and then, with r²SCAN, the best at each charge that the defect held. A relaxation stops, often at its first step in the second functional, once it is predicted to gain under 4 meV more in the first or 8 meV in the second, and that gain is counted. One that runs out of steps may have up to 50 meV left. The size correction (after Kumagai and Oba) uses a static permittivity of 20 to 43 by axis.", "Where Nb has a partly filled d or f shell, its levels are less sure, since its structures and spins come from semilocal functionals, and a hybrid too can misplace such a shell.", "Only the nearest neighbours are listed, so longer bonds may be left out.", "In such a compound of Ti, HSE06's gap may be too wide as well as too narrow, and the levels' depths err with it.", "The remaining notes are on the crystal's structure and ground state.", "In a wide-gap oxide of Ti, V, Nb, Ta, Mo or W, the gap in r²SCAN is typically 0 to 15% below the measured edge of absorption, by our tests."], "caution": "Some of these results are doubtful; see the notes after them.", "values": {"host_band_gap_eV": 4.74, "stable_charges": [1, 0], "further_charges_may_be_stable": true, "transition_levels": [{"charges": "+1/0", "above_valence_band_eV": 3.34, "below_conduction_band_eV": 1.41}]}, "structure": {"cell": {"a": 4.901, "b": 5.186, "c": 5.047, "beta": 97.34}, "sites": [["Zr", "2e", 0, 0.237, 0.25], ["Ti", "2f", 0.5, 0.6948, 0.25], ["O", "4g", 0.239, 0.0776, 0.5915], ["O", "4g", 0.2558, 0.4355, 0.9941]], "relaxed_in": "r²SCAN", "starting_structure": "a calculated one from the Alexandria database"}, "ground_state": {"method": "r²SCAN", "program": "our DFT code", "energy_above_hull_meV_per_atom": 5, "magnetic_order": "none"}, "notes_on_the_results": {"notes": ["VASP then ran HSE06 on three of the defect's structures and on the perfect cell, with the atoms held. Those are the states that were stable in r²SCAN or might become so, with any other spin that lay lowest in PBEsol but that neither of the two could hold, and the hybrid hasn't tested any other charge. The valence-band top is the perfect cell's highest level, moved by r²SCAN's step from its k-point to the true top, and the gap of 4.7 eV is HSE06's by our DFT code.", "The study in r²SCAN has these doubts. At a charge of −1, but for the move of the conduction-band bottom to HSE06's, electrons are bound hardly more deeply than in the perfect crystal, if at all, and may lie on the host. So that charge isn't counted. Whether a charge more negative than 0 is stable isn't known, since that turns on an energy that this method can't give. The hybrid ran only on its structures, so a level beside a charge of −1 isn't settled here either.", "As the Fermi level rises through the gap, the defect's charge goes from +1 to 0. (+1/0) lies 3.34 eV above the valence-band top and 1.41 eV below the conduction-band bottom. No negative state was found to be stable in the gap (though the crossing (0/−1) lies only 0.23 eV inside the conduction band).", "Counting from the valence-band top, the study from r²SCAN's energies, in the same gap, has (+1/0) at 3.46 eV; (0/−1) at 4.43 eV. Not all of that study's levels are settled.", "At a charge of +1, it has 8 O at 2.03 to 2.33 Å, where Zr had 8 O at 2.12 to 2.36 Å. At a charge of 0, with one unpaired electron and 93% of the atoms' spin on one Nb, it has 8 O at 2.10 to 2.34 Å, where Zr had 8 O at 2.12 to 2.36 Å."], "on_the_method": {"known_error": "Twenty donors' levels were 0.13 eV from measured ones on average, but the eight deeper than 0.1 eV were 0.3 off and the worst 1.2."}}, "run_times": {"this_property": ["Our DFT code, r²SCAN single point (12 atoms, 90 k-points): 8 s on 4 vCPUs (AMD EPYC).", "Our DFT code, HSE06 single point with band energies (12 atoms, 40 k-points, bands at 6 k-points): 50 s on 16 vCPUs (AMD EPYC).", "Our DFT code, r²SCAN single point with band energies (12 atoms, 160 k-points, bands at 4 k-points): 12 s on 4 vCPUs (AMD EPYC).", "Our DFT code, r²SCAN DFPT Γ-point phonons, permittivity and Born charges with their ground state (12 atoms, 90 k-points, further k-points of its own for the field's response): 20 s on 16 vCPUs (AMD EPYC).", "pydefect, finite-size charge corrections, 12 runs: 2 to 3 s each on 4 vCPUs, summing to 32 s.", "Its runs, timed or not, include those on the perfect crystal, and the semilocal search for the defect's structures."]}}